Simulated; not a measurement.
{"material": "amorphous GeO₂", "defect": "In in place of Ge", "method": "These results are calculated by density functional theory, in the hybrid HSE06 unless a key names another functional. The film is modelled by 6 periodic cells, with no surface, which were chosen from 11 for a low energy and a wide gap. First the learned potential PET-MAD-S 1.6 quenched them from the melt at about 60 K/ps, with springs to keep hot anions from pairing. r²SCAN then aged each by keeping whichever of over 100 local disturbances lowered it, and r²SCAN+rVV10 relaxed it to zero stress. Plain r²SCAN then relaxed its atoms once more. Each site is a random Ge atom of a cell. The film only relaxes about the defect, and isn't melted or annealed with it, so an impurity that was there during growth may be bonded otherwise. Our plane-wave PAW DFT code relaxed each charge at fixed volume and spin, first in r²SCAN (500 eV) from distorted starts and from the neighbouring charges' structures, and then in HSE06 (450 eV) from the best of those, at the k-point (¼, ¼, ¼), with Γ too for the band edges. Spin–orbit coupling and zero-point motion are left out. Charged cells have Kumagai and Oba's correction, and vertical levels that of Gake et al., both in our own code, with the film's dielectric constants from perturbation theory in r²SCAN, at Γ in one to three of its cells.", "known_error": "In our tests, mostly on vacancies, H and main-group guests in oxides and nitrides, a site's thermodynamic level in HSE06 moved by 0.05 eV in VASP at the same structures (root mean square), by 0.2 in a cell four times as large, and by 0.2 with 60% more starts, which moved a mean of six sites by 0.1. Most hardly moved, and a few by 1 eV or more. Those starts moved HSE06's vertical levels by 0.4 eV, and formation energies in both HSE06 and r²SCAN by 0.2, apart from two sites in Si₃N₄. Where we compared them, HSE06's gaps of such cells lay from about 1.5 eV under measured ones (SiO₂ and AlN) to about 1 over (Nb₂O₅), so whether a level near an edge is in a real film's gap isn't settled.", "check_against_measurements": "In HSE06, eleven vertical levels in amorphous oxides were 0.9 eV from measured absorption, photoemission and detrapping energies (root mean square), which misses our bar of 0.6, though an absorption also has the attraction that these leave out. The error in a change was 1.2 eV, against 2.1 for predicting none. HSE06's thermodynamic levels in two silicate glasses failed against redox potentials in melts: under 80% of pairs were in order, and changes were worse than predicting none. A melt compensates each charge and these cells don't, and the errors follow the defect's charge, by about 1 eV for each unit.", "definitions": "A level is the Fermi level at which two relaxed charges are equal in energy, whatever barrier lies between them. A vertical level keeps the atoms of its first charge, and has no attraction between electron and hole. Each method's edges are its own highest filled and lowest empty levels of the same cell with nothing added. They can be tail states, and they and the film's own traps can lie on the miscoordinated atoms that a fast quench leaves. U is the level at which a charge gains an electron less that at which it loses one. It is given only at sites where every carrier is on or beside the defect, and the spin on the In changes in both steps with no bond between anions made or broken, so its mean needn't be the difference of the mean levels. A carrier counts as spread if under about half of it lies in a sphere of 15 atoms' volume. So small a cell can't hold a shallow, hydrogen-like state. A state with no unpaired electron is spin-restricted. Each method has its own state of each charge, which is the lowest that it found, except that one with a spread carrier has to be 0.7 eV lower to count, and one with a carrier trapped elsewhere 0.5 eV. Charges that weren't tried can be lower, as the film itself can trap further carriers. A bond is any contact within 0.45 Å of the covalent radii's sum that no third atom bridges at over 80°. Formation energies have the Fermi level at the method's own valence edge, and exchange atoms with tetragonal In and Ge. They leave out what the glass itself gained, where undoing the defect shows a gain. If the In held all the change, its formal valence would be the charge plus 4. An atom's spin or share is that in its Voronoi cell.", "charges_tried": ["0", "−1", "−2"], "charges_left_out_as_too_large_for_the_cell": ["−3"], "site": "2 of 6", "place_angstrom": [1.48, 1.6, 10.77], "bonds_of_the_Ge_that_was_there_in_r2scan": "O at 1.74, O at 1.75, O at 1.75, O at 1.76 Å", "the_host_cells_atoms_by_number_of_bonds_in_r2scan": {"Ge": {"4": 36}, "O": {"2": 72}}, "structure_before_relaxing_made_from_the_r2scan_host": {"lattice_angstrom": [[11.994, -0.055, -0.457], [-0.064, 13.009, -0.021], [-0.457, 0.013, 11.754]], "positions_angstrom": {"Ge1": [7.3, 2.34, 7.74], "Ge2": [1.09, 11.44, 0.11], "Ge3": [5.47, 3.15, 1.85], "Ge4": [3.83, 7.28, 7.82], "Ge5": [9.53, 8.63, 2.75], "Ge6": [8.11, 8.25, 7.25], "Ge7": [3.83, 7.45, 4.79], "Ge8": [6.72, 4.62, 4.1], "Ge9": [0.98, 6.2, 7.11], "Ge10": [3.81, 0.71, 3.23], "Ge11": [1.47, 12.85, 5.11], "Ge12": [7.43, 9.04, 10.18], "Ge13": [3.12, 9.73, 11.31], "Ge14": [3.67, 4.79, 3.41], "Ge15": [11.74, 3.31, 0.39], "Ge16": [9.01, 2.86, 5.45], "Ge17": [10.55, 12.72, -0.31], "Ge18": [7.4, 6.18, 11.47], "Ge19": [8.37, 11.04, 0.94], "Ge20": [4.8, 7.33, 10.65], "Ge21": [1.98, 1.33, 7.74], "Ge22": [4.63, 1.23, 11.28], "Ge23": [10.37, 5.74, 1.64], "Ge24": [10.98, 8.35, 5.73], "Ge25": [3.99, 10.48, 8.29], "Ge26": [5.05, 0.28, 8.36], "Ge27": [9.55, 2.2, 9.81], "Ge28": [11.16, 3.31, 3.51], "Ge29": [7.72, 5.34, 8.5], "Ge30": [1.89, 3.65, 5.6], "Ge31": [5.19, 11.58, 1.57], "Ge32": [1.78, 9.92, 6.02], "Ge33": [0.87, 13.34, 2.28], "Ge34": [10.55, 4.41, 7.74], "Ge35": [6.94, 7.78, 4.35], "O36": [7.86, 2.24, 9.4], "O37": [2.5, 1.13, 2.12], "O38": [5.7, 6.48, 11.89], "O39": [-1.41, 2.97, 9.07], "O40": [10.24, 8.97, 4.3], "O41": [6.8, 4.12, 2.42], "O42": [7.4, 3.29, 4.96], "O43": [4.49, 12.12, 3.08], "O44": [7.03, 4.07, 7.52], "O45": [4.67, 12.85, 0.51], "O46": [6.0, 2.44, 0.37], "O47": [1.86, 9.96, -0.32], "O48": [9.89, 4.22, 6.12], "O49": [8.22, 7.65, 10.91], "O50": [9.85, 2.27, 4.05], "O51": [0.22, 9.52, 6.7], "O52": [3.33, 0.41, 8.34], "O53": [7.82, 8.27, 2.91], "O54": [1.02, 1.81, 9.09], "O55": [7.39, 8.74, 5.74], "O56": [11.37, 11.22, -0.68], "O57": [2.59, 8.61, 5.21], "O58": [0.21, 3.27, 5.37], "O59": [2.58, 3.56, 4.01], "O60": [3.15, 2.06, 10.89], "O61": [9.46, 5.46, 8.6], "O62": [4.46, 10.11, 1.01], "O63": [5.26, 8.08, 3.99], "O64": [5.27, 11.62, 7.91], "O65": [11.98, 2.78, 2.06], "O66": [4.09, 4.27, 1.8], "O67": [0.99, 0.32, 6.7], "O68": [3.06, 6.42, 3.59], "O69": [5.6, 0.65, 9.97], "O70": [11.61, 5.08, 0.57], "O71": [0.65, 2.89, 11.63], "O72": [2.58, 10.77, 7.31], "O73": [4.51, 8.89, 7.85], "O74": [4.41, 6.71, 6.28], "O75": [2.59, 2.71, 6.87], "O76": [0.31, 13.44, 3.92], "O77": [5.04, 4.74, 4.51], "O78": [6.9, 11.31, 1.81], "O79": [9.74, 2.93, 11.39], "O80": [2.06, 7.32, 7.94], "O81": [3.62, 10.73, 9.97], "O82": [7.93, 9.41, 8.55], "O83": [9.83, 8.08, 7.01], "O84": [5.72, 8.79, 10.31], "O85": [9.55, 10.11, 1.82], "O86": [4.5, 6.4, 9.18], "O87": [2.08, 5.3, 6.12], "O88": [3.26, 7.99, 11.12], "O89": [7.21, 6.86, 7.81], "O90": [7.19, 5.08, 10.13], "O91": [11.65, 13.74, 0.64], "O92": [10.46, 4.89, 3.18], "O93": [1.53, 11.14, 4.8], "O94": [1.25, 11.67, 1.85], "O95": [-2.0, 0.58, 10.39], "O96": [11.81, 6.82, 5.54], "O97": [8.61, 1.74, 6.73], "O98": [5.07, 1.9, 3.04], "O99": [8.75, 5.49, 1.02], "O100": [12.15, 5.08, 7.77], "O101": [1.73, 12.87, -0.7], "O102": [9.11, 12.6, 0.67], "O103": [3.1, 0.61, 4.83], "O104": [7.48, 6.12, 4.56], "O105": [7.74, 10.5, 11.05], "O106": [5.89, 1.41, 7.34], "O107": [10.54, 7.45, 1.95], "In108": [1.48, 1.6, 10.77]}}, "gap_in_hse06_ev": 5.3, "gap_in_r2scan_ev": 4.03, "levels": [{"charges": "0/−1", "above_valence_edge_in_hse06_ev": 1.94, "below_conduction_edge_in_hse06_ev": 3.36, "above_valence_edge_in_r2scan_ev": 1.16, "notes_on_hse06": ["Here the spin changes on the atoms beside the In, and hardly on the In itself."]}, {"charges": "−1/−2", "above_valence_edge_in_hse06_ev": null, "below_conduction_edge_in_hse06_ev": null, "notes_on_hse06": ["Here there is no value, as a carrier is spread over the cell at charge −2."]}], "vertical_levels": [{"from_charge": "0", "to_charge": "−1", "above_valence_edge_in_hse06_ev": 3.77, "below_conduction_edge_in_hse06_ev": 1.53}, {"from_charge": "−1", "to_charge": "0", "above_valence_edge_in_hse06_ev": 0.69, "below_conduction_edge_in_hse06_ev": 4.61}], "states_in_hse06": [{"charge": "0", "unpaired_electrons": 1, "carriers": "on or beside the defect", "lowest_of_the_charges_tried_at_fermi_levels": "below 1.94 eV", "formation_energy_in_r2scan_ev": 2.49, "bonds_of_the_added_In": "O at 2.00, O at 2.01, O at 2.03, O at 2.28, O at 2.49 Å", "atoms_with_most_spin": [{"atom": "O54", "spin": 0.86, "from_the_added_atom_angstrom": 2.3, "bonds": "Ge at 1.78, In at 2.28 Å"}, {"atom": "O60", "spin": 0.1, "from_the_added_atom_angstrom": 2.0, "bonds": "Ge at 1.71, In at 2.03 Å"}], "other_minima": [{"uncorrected_energy_over_this_in_hse06_ev": 0.17, "unpaired_electrons": 1}, {"uncorrected_energy_over_this_in_hse06_ev": 0.49, "unpaired_electrons": 1}], "unpaired_electrons_tried_in_either_method": [1], "starts": {"HSE06": 3, "r²SCAN": 9}, "largest_force_ev_per_angstrom": 0.025, "relaxed_positions_of_atoms_that_moved_over_0.15_angstrom": {"Ge2": [1.01, 11.18, 0.16], "Ge5": [9.52, 8.8, 2.91], "Ge13": [3.04, 9.6, 11.34], "Ge15": [11.71, 3.58, 0.39], "Ge21": [2.16, 1.39, 7.64], "Ge23": [10.32, 5.9, 1.79], "Ge24": [11.0, 8.44, 5.85], "Ge29": [7.81, 5.27, 8.59], "Ge33": [0.77, 13.12, 2.29], "O36": [8.0, 2.18, 9.38], "O37": [2.38, 0.96, 1.99], "O39": [-1.23, 2.84, 9.0], "O40": [10.23, 9.12, 4.45], "O47": [1.78, 9.67, -0.14], "O52": [3.47, 0.42, 8.16], "O53": [7.82, 8.4, 3.05], "O54": [1.33, 1.93, 9.12], "O56": [11.27, 11.08, -0.64], "O59": [2.52, 3.65, 3.87], "O60": [3.29, 2.03, 10.69], "O61": [9.55, 5.28, 8.69], "O64": [5.32, 11.51, 8.05], "O65": [11.78, 2.85, 2.0], "O70": [11.5, 5.31, 0.65], "O71": [0.67, 3.26, 11.72], "O72": [2.71, 10.81, 7.21], "O75": [2.66, 2.78, 6.72], "O81": [3.42, 10.56, 9.94], "O83": [9.87, 8.17, 7.14], "O85": [9.52, 10.26, 1.97], "O87": [1.99, 5.35, 5.97], "O89": [7.34, 6.79, 7.9], "O91": [11.74, 13.65, 0.54], "O92": [10.49, 5.01, 3.29], "O94": [1.06, 11.45, 1.91], "O98": [4.96, 1.91, 2.94], "O99": [8.7, 5.61, 1.19], "O101": [1.75, 12.47, -0.7], "O103": [3.02, 0.65, 4.7], "O106": [6.03, 1.3, 7.33], "O107": [10.5, 7.6, 2.11], "In108": [1.45, 1.46, 11.35]}}, {"charge": "−1", "unpaired_electrons": 0, "lowest_of_the_charges_tried_at_fermi_levels": "above 1.94 eV", "formation_energy_in_r2scan_ev": 3.65, "correction_included_in_hse06_ev": 0.27, "bonds_of_the_added_In": "O at 2.02, O at 2.03, O at 2.03, O at 2.04 Å", "unpaired_electrons_tried_in_either_method": [0], "starts": {"HSE06": 1, "r²SCAN": 8}, "largest_force_ev_per_angstrom": 0.034, "relaxed_positions_of_atoms_that_moved_over_0.15_angstrom": {"Ge2": [1.05, 11.32, 0.03], "Ge5": [9.54, 8.73, 2.9], "Ge15": [11.68, 3.51, 0.42], "Ge22": [4.77, 1.26, 11.25], "Ge23": [10.28, 5.83, 1.81], "Ge33": [0.89, 13.22, 2.18], "O37": [2.51, 1.02, 2.0], "O40": [10.23, 9.09, 4.45], "O41": [6.89, 4.04, 2.52], "O46": [6.24, 2.36, 0.43], "O47": [1.79, 9.78, -0.28], "O54": [1.03, 1.98, 8.85], "O59": [2.51, 3.64, 3.85], "O60": [3.41, 2.16, 10.83], "O65": [11.79, 2.82, 2.04], "O66": [4.24, 4.25, 1.74], "O70": [11.47, 5.25, 0.69], "O71": [0.59, 3.26, 11.69], "O72": [2.7, 10.8, 7.12], "O75": [2.68, 2.65, 6.61], "O81": [3.48, 10.63, 9.87], "O83": [9.86, 8.21, 7.13], "O90": [7.34, 5.11, 10.22], "O91": [11.75, 13.72, 0.52], "O92": [10.35, 4.9, 3.3], "O94": [1.17, 11.55, 1.78], "O99": [8.66, 5.68, 1.19], "O101": [1.76, 12.61, -0.83], "O107": [10.54, 7.51, 2.17]}}, {"charge": "−2", "unpaired_electrons": 1, "carriers": "some spread over the cell", "bonds_of_the_added_In": "O at 2.03, O at 2.03, O at 2.03, O at 2.04 Å", "atoms_with_most_spin": [{"atom": "Ge7", "spin": 0.03, "from_the_added_atom_angstrom": 8.3, "bonds": "O at 1.75, O at 1.76, O at 1.76, O at 1.77 Å"}], "unpaired_electrons_tried_in_either_method": [1], "starts": {"HSE06": 2, "r²SCAN": 11}, "largest_force_ev_per_angstrom": 0.027, "relaxed_positions_of_atoms_that_moved_over_0.15_angstrom": {"Ge2": [1.05, 11.31, 0.03], "Ge5": [9.55, 8.75, 2.9], "Ge15": [11.68, 3.51, 0.42], "Ge22": [4.78, 1.24, 11.26], "Ge23": [10.31, 5.85, 1.82], "O37": [2.51, 1.02, 2.01], "O40": [10.23, 9.12, 4.45], "O41": [6.9, 4.02, 2.51], "O46": [6.25, 2.33, 0.44], "O47": [1.79, 9.77, -0.27], "O54": [1.03, 1.97, 8.87], "O59": [2.51, 3.63, 3.85], "O60": [3.42, 2.15, 10.83], "O65": [11.79, 2.82, 2.04], "O66": [4.24, 4.22, 1.73], "O68": [3.15, 6.42, 3.45], "O69": [5.68, 0.52, 9.96], "O70": [11.48, 5.25, 0.69], "O71": [0.6, 3.26, 11.7], "O72": [2.72, 10.8, 7.11], "O75": [2.69, 2.66, 6.63], "O81": [3.46, 10.61, 9.86], "O83": [9.85, 8.22, 7.14], "O90": [7.35, 5.11, 10.23], "O91": [11.75, 13.71, 0.51], "O92": [10.39, 4.91, 3.31], "O94": [1.16, 11.55, 1.79], "O99": [8.68, 5.68, 1.2], "O101": [1.77, 12.6, -0.83], "O107": [10.57, 7.53, 2.17]}}]}